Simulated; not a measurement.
{"formula": "PdAl4Si", "space_group": "R-3m", "property": "optical response and colour of a metal", "method": {"name": "r²SCAN", "program": "dft", "known_error": "In our tests on 21 metals, its reflectance near 633 nm missed the measured one by 4 percentage points in the median, but by 19 to 28 in copper, TiN and AuAl₂, and in an earlier test by 38 in VN."}, "notes": ["The spectrum is that of independent particles, without local fields or spin–orbit coupling. The free electrons' damping isn't calculated, but taken as 0.1 eV. The transitions between bands are smeared by 0.1 eV, and their lifetimes, which would smooth peaks and dips, are left out.", "A reflectance is a flat surface's at normal incidence, and the colour is that of its mirror reflection in daylight. They and ε are means over polarisations. The film is free-standing and has that mean ε, and the sunlight is AM1.5G. The sphere is far smaller than the wavelength, and a value for a range is a mean over photon energy. The dip is the lowest clear local minimum from 390 to 750 nm, and its place is only rough.", "The lowest plasmon is taken as the first energy at which ε₁ rises through zero with an ε₂ under 2, or under 5 if that zero is sharp. The strongest peak of energy loss can lie far higher. Over 8 eV ε₁ often grazes zero, so the plasmon can be many eV wide, and another zero could have counted. Its energy hasn't been tested against measurement."], "caution": "The crystal's structure or ground state is in some doubt; see the notes after the results.", "structure": {"cell": {"a": 4.222, "c": 20.371}, "sites": [["Pd", "3a", 0, 0, 0], ["Al", "6c", 0, 0, 0.1209], ["Al", "6c", 0, 0, 0.3694], ["Si", "3b", 0, 0, 0.5]], "relaxed_in": "r²SCAN", "starting_structure": "a calculated one from the Materials Project"}, "values": {"unscreened_plasma_energy_of_free_electrons_eV": 6.01, "least_unscreened_plasma_energy_over_polarisations_eV": 4.01, "polarisation_of_plasmon_and_onset": "across c", "lowest_plasmon_eV": 16.28, "interband_onset_eV": null, "reflectance_percent": {"450 nm": 62, "550 nm": 53, "633 nm": 54, "650 nm": 54}, "permittivity_at_633_nm": {"ε1": 3.2, "ε2": 14}, "dip_in_reflectance": {"wavelength_nm": 560, "reflectance_percent": 53}, "interband_ε2": {"0.5 eV": 78, "0.75 eV": 40, "1 eV": 20, "1.25 eV": 18, "1.5 eV": 13, "2 eV": 14, "3 eV": 21, "5 eV": 6.1}, "colour_CIELAB": {"L*": 78, "a*": 3, "b*": -7, "C*": 8}, "sunlight_absorbed_by_an_opaque_piece_percent": 36, "daylight_through_a_10_nm_film_percent": 24, "width_of_hyperbolic_range_eV": 0.04, "absorption_of_a_small_sphere_in_water_um2_per_um3": {"400 to 700 nm": 12, "700 to 1350 nm": 5.0}, "mean_interband_ε2_from_800_to_2500_nm": 29}, "ground_state": {"method": "r²SCAN", "program": "dft", "energy_above_hull_meV_per_atom": 28, "magnetic_order": "none"}, "notes_on_the_results": {"notes": ["The free electrons' plasma energy is 6.01 eV (6.8 across c and 4.0 along c). The plasmon is given for light polarised across c, where the crystal conducts best. That polarisation's ε₁ first rises through zero at 2.39 eV, but with an ε₂ of 16 that is too damped to count as a plasmon. The lowest zero that is sharp, or has little loss, is the plasmon at 16.28 eV.", "Up to 8 eV, the mean ε₂ of the transitions between bands has a local peak of 31 at 2.6 eV. For light polarised across c, the ε₂ of the transitions between bands is already over 1 at 0.3 eV, the lowest energy that is looked at, so no onset is given. A clear window, in which it stays under 1 just above the plasmon, is looked for only where the plasmon lies under 5 eV.", "At 633 nm, by axis, ε is −5.6 + 15i across c and 21 + 13i along c. Depending on the polarisation, it reflects 58% across c and 46% along c, a contrast of 12 points.", "The absorption of a small sphere of it in water has no strong, clear peak between 0.5 and 5 eV, but rises to 73 μm² per μm³ by 5 eV. The sphere's plasmon needs ε₁ near −3.5 and a small ε₂.", "From 1.10 eV to 2.38 eV, ε₁ is negative for one polarisation and positive for another, and that is the widest of several such stretches. But to count as hyperbolic it has to be larger in size than ε₂ in both, and no such range is 0.05 eV wide. Within that stretch it comes nearest at 1.61 eV, where ε is −14 + 13i across c and 11 + 10i along c.", "The remaining notes are on the crystal's structure and ground state.", "Another structure of this formula, one built by analogy with a form of PdGaAl₄, in space group I4_1/amd, lies 24 meV per atom below the crystal."]}, "run_times": {"this_property": ["r²SCAN single point with independent-particle optics (6 atoms, 700 k-points, 175-point k-mesh for the optics, 55 bands, k·p interpolation between the k-points): 28 s on 4 vCPUs (AMD EPYC)."]}}